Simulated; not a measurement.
{"formula": "Cu3Si", "space_group": "Cmcm", "property": "relaxed structure and formation energy", "method": {"name": "r²SCAN", "program": "dft", "known_error": "On alloys and other crystals with few anions or none in our tests, it missed measured formation enthalpies by 0.05 eV per atom and volumes by 1.5% on average. Its competing phases and elements may have used one too. Put on one zero, their energies agreed within 0.13 meV per atom in nine of ten, but about one magnetic run in fifty ended in another state."}, "notes": ["A learned potential took the relaxation's first steps, and DFT finished it. No distortion of lower symmetry was looked for, except any that an order of spins or orbitals brings, so the crystal may be unstable against one.", "The hull is built from a list of measured and predicted phases of these elements, in the same method. Most of those were relaxed by a learned potential and then loosely by DFT, which in a few left the potential's cell as it was.", "In our tests the cohesive energies of 22 transition metals missed by 0.4 eV per atom on average, and a compound carries its elements' errors in proportion.", "The states at the Fermi level are averaged over about 0.1 eV.", "A label such as Cu1 counts that element's sites, in the structure's order.", "The formation energy is relative to fcc Cu and diamond Si."], "structure": {"cell": {"a": 5.134, "b": 35.499, "c": 4.088}, "sites": [["Cu", "4c", 0, 0.0422, 0.25], ["Cu", "4c", 0, 0.1681, 0.25], ["Cu", "4c", 0, 0.2932, 0.25], ["Cu", "4c", 0, 0.418, 0.25], ["Cu", "8g", 0.2487, 0.1041, 0.25], ["Cu", "8g", 0.2492, 0.4791, 0.25], ["Cu", "8g", 0.2494, 0.2292, 0.25], ["Cu", "8g", 0.2496, 0.3542, 0.25], ["Si", "4c", 0, 0.5415, 0.25], ["Si", "4c", 0, 0.6651, 0.25], ["Si", "4c", 0, 0.79, 0.25], ["Si", "4c", 0, 0.9151, 0.25]], "relaxed_in": "r²SCAN", "before_relaxation": {"source": "a guess, made by putting other elements into another crystal's structure, and relaxing or resizing it with learned potentials", "space_group": "Cmcm", "cell": {"a": 5.131, "b": 35.532, "c": 4.072}, "sites": [["Cu", "4c", 0, 0.0426, 0.25], ["Cu", "4c", 0, 0.1682, 0.25], ["Cu", "4c", 0, 0.2929, 0.25], ["Cu", "4c", 0, 0.4177, 0.25], ["Cu", "8g", 0.2481, 0.1042, 0.25], ["Cu", "8g", 0.2484, 0.4789, 0.25], ["Cu", "8g", 0.2488, 0.229, 0.25], ["Cu", "8g", 0.249, 0.3537, 0.25], ["Si", "4c", 0, 0.5416, 0.25], ["Si", "4c", 0, 0.6654, 0.25], ["Si", "4c", 0, 0.79, 0.25], ["Si", "4c", 0, 0.9151, 0.25]]}}, "values": {"formation_energy_eV_per_atom": -0.061, "energy_above_hull_meV_per_atom": 15, "cohesive_energy_eV_per_atom": 4.15, "band_gap_eV": 0.0, "states_at_fermi_level_per_eV_per_atom": 0.25, "unenhanced_sommerfeld_coefficient_mJ_per_K2_per_mol_of_atoms": 0.59, "density_g_per_cm3": 7.8, "volume_Å3_per_atom": 11.64, "magnetic_order": "none", "dimensions_of_bonding": 3, "is_polar": false, "nearest_neighbours_Å": {"Cu–Si": 2.5}, "neighbours": {"Cu1, Cu2, Cu3, Cu4, Cu6, Cu7 and Cu8": "8 Cu at 2.52 to 2.61 Å and 4 Si at 2.50 to 2.62 Å [anticuboctahedron]", "Cu5": "4 Si (2 at 2.50, 1 at 2.52 and 1 at 2.57 Å) and 8 Cu at 2.52 to 2.61 Å [anticuboctahedron]", "Si1, Si2, Si3 and Si4": "12 Cu at 2.50 to 2.62 Å [anticuboctahedron]"}, "shortest_distances_of_other_pairs_Å": {"Si–Si": 3.59}, "lowest_mixture_of_other_formulas": [{"formula": "Cu4Si", "space_group": "P2_13", "share_of_atoms": 0.938, "formation_energy_eV_per_atom": -0.081, "structure_is_from": "our own calculations"}, {"formula": "Si", "share_of_atoms": 0.062}], "energy_above_that_mixture_meV_per_atom": 15}, "measured": ["Measured on Cu3Si (phase not stated): formation enthalpy -13.6 kJ/mol."], "notes_on_the_results": {"notes": ["Another structure of this formula, one built by analogy in space group Pmmn, lies 3 meV per atom below the crystal, which counts as a tie, and has nearly the same volume.", "The relaxed crystal is itself among the listed phases, one built by analogy.", "No lower state came from starting with parallel spins."]}, "run_times": {"relaxation_and_ground_state": ["The learned potential PET-MAD, first guess at the structure, which DFT may not use (32 atoms): 15 s on 4 vCPUs (AMD EPYC).", "r²SCAN single point (32 atoms, 30 k-points, spin-polarised): 59 s on 4 vCPUs (AMD EPYC).", "r²SCAN single point, 4 runs (32 atoms): from 18 s (84 k-points, light settings) to 61 s (224 k-points) on 16 vCPUs (AMD EPYC), summing to 2.5 min.", "r²SCAN relaxation (32 atoms, 120 k-points, 5 steps): 33 s on 16 vCPUs (AMD EPYC).", "r²SCAN single point with band energies (32 atoms, 128 k-points, bands at 127 k-points): 1.7 min on 16 vCPUs (AMD EPYC).", "Together these used 80 vCPU-minutes."]}}